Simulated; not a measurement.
{"formula": "LaAlGe2", "space_group": "Cmcm", "property": "plasma frequency and Fermi velocity", "method": {"name": "r²SCAN", "program": "The DFT code and BoltzTraP2 26.3.1", "known_error": "In our tests on 28 metals, its plasma frequencies missed the measured ones by 13% in the median and were mostly too high, most of all in the magnets Fe and FeSn, at 1.7 and 2.6 times the measured."}, "notes": ["BoltzTraP2 interpolated the bands from 523 irreducible k-points. The sums over the Fermi surface are at 300 K, without spin–orbit coupling. The plasma frequency is Drude's, unscreened. All electrons are taken to have one mean free path λ, which isn't calculated. Correlations that make electrons heavier are left out."], "caution": "The crystal's structure or ground state is in some doubt; see the notes after the results.", "structure": {"cell": {"a": 4.579, "b": 16.392, "c": 4.799}, "sites": [["La", "4c", 0, 0.1042, 0.25], ["Al", "4c", 0, 0.3172, 0.25], ["Ge", "4c", 0, 0.4691, 0.25], ["Ge", "4c", 0, 0.7461, 0.25]], "relaxed_in": "r²SCAN", "starting_structure": "a calculated one from the Alexandria database"}, "values": {"plasma_frequency_eV": 5.23, "rms_fermi_velocity_1e5_m_per_s": 8.17, "resistivity_times_mean_free_path_1e-16_ohm_m2": 16.5, "lowest_plasma_frequency_eV": 2.74, "highest_plasma_frequency_eV": 7.11, "resistivity_times_mean_free_path_along_best_axis_1e-16_ohm_m2": 9.78, "resistivity_times_mean_free_path_along_worst_axis_1e-16_ohm_m2": 44.8}, "ground_state": {"method": "r²SCAN", "program": "dft", "energy_above_hull_meV_per_atom": 71, "magnetic_order": "none"}, "notes_on_the_results": {"notes": ["The plasma frequency is 7.11 eV along c, 4.91 along a and 2.74 along b, with a root mean square of 5.23. On their own k-mesh, these sums have 0.35 states per eV and atom at the Fermi level.", "The resistivity times λ is 9.78 × 10⁻¹⁶ Ω m² along c, 17.5 along a and 44.8 along b, with a harmonic mean of 16.5.", "The remaining notes are on the crystal's structure and ground state.", "Another structure of this formula, one built by analogy with a form of LaAlSi₂, in space group P-3m1, lies 66 meV per atom below the crystal."]}, "run_times": {"this_property": ["r²SCAN single point with band energies (8 atoms, 280 k-points, bands at 84 k-points): 15 s on 4 vCPUs (Intel Xeon).", "r²SCAN single point with band energies, 4 runs (8 atoms, 280 k-points): from 10 s (bands at 320 k-points) to 21 s (bands at 523 k-points) on 16 vCPUs (Intel Xeon), summing to 55 s.", "BoltzTraP2, band interpolation and Boltzmann transport, 3 runs (8 atoms, 5 bands): from 11 s (84 irreducible k-points) to 11 s (523 irreducible k-points) on 4 vCPUs, summing to 33 s.", "Together these used 18 vCPU-minutes."]}}